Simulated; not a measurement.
{"formula": "Tl3CdBr6", "space_group": "P2_1/c", "property": "Bader charges", "method": {"name": "r²SCAN+rVV10, with Bader's analysis of the density", "program": "our DFT code", "known_error": "In our tests on over 100 crystals, our DFT code's and VASP's mean charges of an element differed by 0.01 e in the median, and by about 0.3 e at most, in perchlorates, where our DFT code's match a calculation with all the electrons."}, "notes": ["Sites are numbered by element in the order of the structure's list, and are given only where an element's atoms differ by 0.05 e or more.", "A Bader charge is not an oxidation state: in a salt it's usually smaller, and in an alloy it also counts how the atoms share the space.", "Our own script averages the atoms' charges, and gives any maximum of the density on a bond between two like atoms of a non-metal or metalloid to those atoms.", "Electrons between the atoms, as in an electride, count as an atom's unless the density has a maximum there.", "The values leave out spin–orbit coupling."], "caution": "The crystal's structure or ground state is in some doubt; see the notes after the results.", "values": {"mean_charges_e": {"Tl": 0.77, "Cd": 1.07, "Br": -0.56}, "charges_of_unlike_sites_e": {"Tl1": 0.87, "Tl2": 0.71}, "mean_basin_volumes_Å3": {"Tl": 28.7, "Cd": 16.9, "Br": 35.8}}, "structure": {"cell": {"a": 7.173, "b": 8.124, "c": 13.021, "beta": 123.07}, "sites": [["Tl", "2a", 0, 0, 0], ["Tl", "4e", 0.2039, 0.0998, 0.7509], ["Cd", "2d", 0.5, 0, 0.5], ["Br", "4e", 0.1301, 0.1746, 0.4535], ["Br", "4e", 0.2893, 0.6969, 0.4518], ["Br", "4e", 0.3671, 0.0174, 0.259]], "relaxed_in": "r²SCAN+rVV10", "starting_structure": "a calculated one from the Alexandria database"}, "ground_state": {"method": "r²SCAN+rVV10", "program": "our DFT code", "energy_above_hull_meV_per_atom": 59, "magnetic_order": "none"}, "notes_on_the_results": {"notes": ["The remaining notes are on the crystal's structure and ground state.", "In our runs, under 1% of the halogen-rich crystals that began from a measured structure were metals without moments. So the real crystal may distort, split its valences or take moments, and have a gap, though HSE06 seldom opened one in such a metal's own structure."]}, "run_times": {"this_property": ["Our DFT code, r²SCAN+rVV10 single point with Bader charges (20 atoms, 140 k-points): 38 s on 16 vCPUs (Intel Xeon)."]}}